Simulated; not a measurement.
{"formula": "CsC3ON3", "space_group": "P2_1/c", "property": "electric field gradients and quadrupole couplings", "method": {"name": "r²SCAN", "program": "dft", "known_error": "In our tests on 74 crystals, 83 quadrupole couplings of various elements lay typically 10% from the measured ones, and within 25% four times in five, though small ones can be far off."}, "notes": ["The gradients are for atoms at rest. Vzz is the tensor's principal value of largest size. A coupling is the size of eQVzz/h, for the isotope's tabulated quadrupole moment Q (Stone, IAEA, INDC(NDS)-0833, 2021). A site's number counts its element's sites in the structure's order.", "The remaining notes are on the crystal's structure and ground state.", "The gap in r²SCAN is typically 20 to 30% too narrow, by our tests."], "structure": {"cell": {"a": 7.933, "b": 12.734, "c": 5.672, "beta": 94.73}, "sites": [["Cs", "4e", 0.21, 0.1092, 0.3691], ["C", "4e", 0.1449, 0.6457, 0.5937], ["C", "4e", 0.285, 0.6312, 0.461], ["C", "4e", 0.4505, 0.6527, 0.5579], ["O", "4e", 0.3777, 0.5845, 0.1157], ["N", "4e", 0.0259, 0.6557, 0.6978], ["N", "4e", 0.2531, 0.5952, 0.236], ["N", "4e", 0.4087, 0.1668, 0.8781]], "relaxed_in": "r²SCAN", "starting_structure": "a measured one from the Crystallography Open Database"}, "values": {"sites": {"Cs": {"Vzz_1e21_V_per_m2": 3.73, "asymmetry": 0.42, "isotope": "133Cs", "quadrupole_coupling_size_MHz": 0.309, "highest_NQR_line_MHz": 0.065}, "C1": {"Vzz_1e21_V_per_m2": -3.56, "asymmetry": 0.02}, "C2": {"Vzz_1e21_V_per_m2": -2.67, "asymmetry": 0.34}, "C3": {"Vzz_1e21_V_per_m2": -3.56, "asymmetry": 0.03}, "O": {"Vzz_1e21_V_per_m2": -22.8, "asymmetry": 0.51, "isotope": "17O", "quadrupole_coupling_size_MHz": 14.1, "highest_NQR_line_MHz": 4.05}, "N1": {"Vzz_1e21_V_per_m2": -7.25, "asymmetry": 0.6, "Vzz_axis": "towards a neighbouring C", "isotope": "14N", "quadrupole_coupling_size_MHz": 3.59, "highest_NQR_line_MHz": 3.22}, "N2": {"Vzz_1e21_V_per_m2": -11.8, "asymmetry": 0.31, "Vzz_axis": "at 64° to its shortest bond (to O)", "isotope": "14N", "quadrupole_coupling_size_MHz": 5.84, "highest_NQR_line_MHz": 4.83}, "N3": {"Vzz_1e21_V_per_m2": -7.39, "asymmetry": 0.4, "Vzz_axis": "towards a neighbouring C", "isotope": "14N", "quadrupole_coupling_size_MHz": 3.65, "highest_NQR_line_MHz": 3.11}}}, "ground_state": {"method": "r²SCAN", "program": "dft", "energy_above_hull_meV_per_atom": 528, "magnetic_order": "none"}, "notes_on_the_results": {"notes": ["By Löwdin's projections, N1's p orbital along the axis of Vzz holds 1.45 electrons, and the two across it 1.13 each on average; N2's p orbital along the axis of Vzz holds 1.49 electrons, and the two across it 0.99 each on average; N3's p orbital along the axis of Vzz holds 1.44 electrons, and the two across it 1.13 each on average. These counts move charge from anions to cations, so they compare only between sites with like neighbours, and to about 0.03 electron. In our tests such counts followed large changes of a gradient, but not always those of about 10%."]}, "run_times": {"this_property": ["r²SCAN single point with electric field gradients (32 atoms, 84 k-points): 15 s on 16 vCPUs (AMD EPYC).", "r²SCAN single point (32 atoms, 84 k-points): 18 s on 16 vCPUs (AMD EPYC).", "Together these used 8.8 vCPU-minutes."]}}